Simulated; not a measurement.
{"material": "amorphous Hf₀.₇B₀.₃O₁.₈₅ on monolayer WSe₂", "family": "amorphous insulators on monolayer channels", "design": {"channel": "WSe2", "host": "Hf", "guest": "B", "share": 0.3, "nitrogen": 0}, "what": "one cell of amorphous Hf₀.₇B₀.₃O₁.₈₅", "formula": "Hf28B12O74", "method": "Quenched from the melt with the learned potential PET-MAD, which also gave the vibrations, and relaxed with its cell in r²SCAN (our DFT code). The gap with vibrations is from one snapshot, so its difference from the gap at rest is noisy. A gap is at Γ. It passes over one filled level for every 20 anions, and up to as many empty ones that are spread over fewer than ten atoms. The optical permittivity is from r²SCAN in VASP.", "check_against_measurements": {"summary": "This method failed its check, against 20 barriers for holes by photoemission on MoS₂ and WS₂ of one or more layers. A change of insulator was 1.31 eV off (root mean square), where 0.5 was allowed and predicting no change gives 1.28. The values were 1.0 eV off, and the worst, one each of TiO₂ and ZnO, 2.5 eV. Three changes of channel on silica were 0.95 eV off, against 0.57. Six conduction edges by internal photoemission were from 0.4 eV too low to 1.4 eV too high. These figures are from before hydrogen was tethered to the anions in the melt. The channel's gap, which the barrier for electrons subtracts, is unchecked, as are the density, the permittivity and the bonds.", "properties": {}}, "caveats": ["By our own rule, a cell is partly crystallised if its cations' strongest Bragg peak is over half a perfect crystal's. Glassy ones have 0.15 to 0.4 of it, and some lie between.", "The hybrid's gaps of these glasses can miss those of real films by about 2 eV either way. Silica's is 9.9 eV against a measured 8.9 (Afanas'ev and Stesmans, 2000)."], "quench_ps": 13.8, "partly_crystallised": false, "density_g_cm3": 7.407, "optical_permittivity_zz": 3.705, "gap_ev": {"r2scan": 4.829, "hse06": 5.925, "dielectric_dependent_pbe0": 6.875, "dielectric_dependent_pbe0_with_vibrations": 6.414}, "cations": {"B": {"anions_around": 3.083, "median_bond_angstrom": 1.375}, "Hf": {"anions_around": 6.464, "median_bond_angstrom": 2.112}}, "largest_force_left_ev_angstrom": 0.048, "structure_from_learned_potential": {"lattice_angstrom": [[11.311, 0.0, 0.0], [0.0, 11.311, 0.0], [0.0, 0.0, 11.311]], "sites_fractional": [["Hf", 0.9286, 0.9717, 0.733], ["B", 0.8788, 0.5872, 0.3773], ["B", 0.6815, 0.6569, 0.9939], ["B", 0.1992, 0.4864, 0.7407], ["Hf", 0.8053, 0.5804, 0.791], ["O", 0.6408, 0.8796, 0.265], ["O", 0.1176, 0.4471, 0.6635], ["O", 0.9668, 0.676, 0.3498], ["Hf", 0.5473, 0.1833, 0.846], ["O", 0.3356, 0.24, 0.3493], ["O", 0.906, 0.4747, 0.3474], ["O", 0.3859, 0.2618, 0.8921], ["Hf", 0.4432, 0.3625, 0.0561], ["O", 0.7688, 0.0348, 0.1311], ["O", 0.2118, 0.5512, 0.1197], ["O", 0.7524, 0.7574, 0.9641], ["O", 0.4987, 0.6725, 0.3271], ["O", 0.0909, 0.3198, 0.2489], ["O", 0.4832, 0.0943, 0.1596], ["B", 0.4249, 0.8532, 0.9741], ["O", 0.8522, 0.8325, 0.1494], ["Hf", 0.159, 0.1889, 0.1428], ["B", 0.9523, 0.7963, 0.3589], ["Hf", 0.6366, 0.1593, 0.1126], ["O", 0.9683, 0.098, 0.5914], ["O", 0.0059, 0.3717, 0.9849], ["Hf", 0.9421, 0.7604, 0.0077], ["O", 0.6902, 0.0563, 0.3814], ["O", 0.2585, 0.7681, 0.7917], ["B", 0.4957, 0.9679, 0.7952], ["O", 0.4094, 0.0552, 0.8045], ["Hf", 0.0028, 0.2122, 0.9173], ["Hf", 0.9379, 0.9945, 0.1752], ["O", 0.0345, 0.8668, 0.6055], ["O", 0.3084, 0.7147, 0.5011], ["O", 0.0407, 0.8655, 0.3071], ["O", 0.2147, 0.9572, 0.4924], ["Hf", 0.1453, 0.6793, 0.2194], ["O", 0.4956, 0.6408, 0.7501], ["Hf", 0.0501, 0.0033, 0.4494], ["O", 0.9843, 0.1512, 0.0935], ["Hf", 0.6448, 0.0581, 0.5653], ["O", 0.3026, 0.5292, 0.6901], ["Hf", 0.2431, 0.8358, 0.6245], ["Hf", 0.0794, 0.5293, 0.9985], ["O", 0.3048, 0.7696, 0.2075], ["O", 0.2144, 0.0428, 0.2106], ["O", 0.5656, 0.6829, 0.5498], ["O", 0.5921, 0.0127, 0.7352], ["Hf", 0.2261, 0.548, 0.5212], ["Hf", 0.357, 0.6192, 0.8501], ["O", 0.5668, 0.3107, 0.195], ["O", 0.1412, 0.1535, 0.449], ["O", 0.6102, 0.4461, 0.5834], ["O", 0.1994, 0.5038, 0.8605], ["O", 0.3183, 0.9294, 0.9968], ["Hf", 0.7577, 0.7688, 0.546], ["O", 0.1265, 0.7169, 0.9776], ["O", 0.1676, 0.1517, 0.9643], ["O", 0.5947, 0.2861, 0.9849], ["O", 0.8741, 0.8539, 0.4278], ["O", 0.2759, 0.1944, 0.6277], ["O", 0.1676, 0.9903, 0.7703], ["O", 0.9421, 0.6029, 0.8964], ["O", 0.3816, 0.4769, 0.4451], ["O", 0.7684, 0.2841, 0.233], ["O", 0.4296, 0.5182, 0.9823], ["O", 0.6917, 0.5614, 0.9243], ["Hf", 0.6803, 0.8784, 0.0938], ["Hf", 0.3703, 0.963, 0.1827], ["Hf", 0.1179, 0.2721, 0.5824], ["O", 0.939, 0.2813, 0.501], ["O", 0.6263, 0.8856, 0.4729], ["O", 0.6135, 0.6731, 0.0927], ["O", 0.789, 0.9255, 0.6388], ["O", 0.2885, 0.3079, 0.1253], ["O", 0.0972, 0.2383, 0.7653], ["B", 0.6633, 0.3852, 0.6725], ["Hf", 0.9302, 0.3037, 0.3187], ["Hf", 0.4496, 0.8067, 0.4454], ["Hf", 0.1666, 0.8764, 0.9138], ["O", 0.9761, 0.8508, 0.849], ["O", 0.621, 0.065, 0.9635], ["O", 0.4909, 0.8715, 0.8657], ["O", 0.956, 0.0989, 0.3228], ["O", 0.7703, 0.4297, 0.719], ["O", 0.1875, 0.5707, 0.3447], ["O", 0.4938, 0.1268, 0.5294], ["O", 0.0452, 0.9135, 0.0551], ["O", 0.9054, 0.6973, 0.6416], ["O", 0.8908, 0.1038, 0.8387], ["Hf", 0.2761, 0.3967, 0.2988], ["B", 0.0145, 0.7427, 0.6165], ["B", 0.5766, 0.6697, 0.673], ["Hf", 0.3332, 0.1093, 0.4636], ["O", 0.6924, 0.6953, 0.7055], ["O", 0.1151, 0.681, 0.5985], ["O", 0.992, 0.6298, 0.1263], ["O", 0.4978, 0.8707, 0.082], ["O", 0.6136, 0.2873, 0.7241], ["O", 0.4061, 0.9576, 0.3591], ["O", 0.7806, 0.6276, 0.4348], ["B", 0.6638, 0.3489, 0.2563], ["B", 0.6582, 0.9462, 0.3618], ["O", 0.4173, 0.4804, 0.2078], ["O", 0.4091, 0.8851, 0.6028], ["B", 0.885, 0.1858, 0.5572], ["Hf", 0.5494, 0.5255, 0.4367], ["Hf", 0.2593, 0.1521, 0.8044], ["Hf", 0.437, 0.6472, 0.1484], ["O", 0.3902, 0.7305, 0.9842], ["O", 0.1765, 0.3853, 0.4614], ["O", 0.7717, 0.1793, 0.5785], ["O", 0.6565, 0.4364, 0.3345]]}, "structure_after_r2scan": {"lattice_angstrom": [[11.337, 0.05, -0.103], [0.05, 11.186, 0.158], [-0.103, 0.158, 11.161]], "sites_fractional": [["Hf", 0.9123, 0.9675, 0.7306], ["B", 0.8766, 0.5859, 0.3737], ["B", 0.6959, 0.6593, 0.9839], ["B", 0.1974, 0.4816, 0.7485], ["Hf", 0.8208, 0.5718, 0.7823], ["O", 0.6392, 0.8968, 0.2469], ["O", 0.1112, 0.4509, 0.6707], ["O", 0.9611, 0.6758, 0.3429], ["Hf", 0.5578, 0.18, 0.8647], ["O", 0.3018, 0.2374, 0.3236], ["O", 0.9035, 0.473, 0.3456], ["O", 0.3987, 0.2613, 0.8977], ["Hf", 0.4484, 0.355, 0.0675], ["O", 0.7812, 0.0466, 0.1316], ["O", 0.1932, 0.5307, 0.1397], ["O", 0.7583, 0.7649, 0.947], ["O", 0.5074, 0.6816, 0.3282], ["O", 0.0851, 0.3262, 0.2409], ["O", 0.4582, 0.1017, 0.1496], ["B", 0.4269, 0.8477, 0.9746], ["O", 0.8524, 0.8392, 0.1385], ["Hf", 0.1752, 0.1931, 0.1553], ["B", 0.9488, 0.7961, 0.3553], ["Hf", 0.6307, 0.1456, 0.1527], ["O", 0.9543, 0.0922, 0.5927], ["O", 0.9882, 0.3707, 0.965], ["Hf", 0.9424, 0.762, 0.0038], ["O", 0.6535, 0.079, 0.3526], ["O", 0.2557, 0.753, 0.7952], ["B", 0.5021, 0.9687, 0.7992], ["O", 0.42, 0.0584, 0.8121], ["Hf", 0.007, 0.2054, 0.9194], ["Hf", 0.9453, 0.9972, 0.1729], ["O", 0.0287, 0.8747, 0.6083], ["O", 0.3185, 0.7146, 0.5158], ["O", 0.0394, 0.8653, 0.3069], ["O", 0.2134, 0.9572, 0.4899], ["Hf", 0.1424, 0.6866, 0.2076], ["O", 0.4987, 0.6371, 0.749], ["Hf", 0.0443, 0.0013, 0.4532], ["O", 0.0001, 0.155, 0.0988], ["Hf", 0.6276, 0.0609, 0.5626], ["O", 0.304, 0.5132, 0.6968], ["Hf", 0.2519, 0.8452, 0.6348], ["Hf", 0.072, 0.5188, 0.0014], ["O", 0.3073, 0.7649, 0.2039], ["O", 0.206, 0.0292, 0.2138], ["O", 0.569, 0.6865, 0.5491], ["O", 0.599, 0.0177, 0.7415], ["Hf", 0.226, 0.5533, 0.5254], ["Hf", 0.3639, 0.6062, 0.8516], ["O", 0.5593, 0.3024, 0.222], ["O", 0.1296, 0.1564, 0.4534], ["O", 0.607, 0.4415, 0.5875], ["O", 0.1993, 0.4997, 0.8696], ["O", 0.3213, 0.9258, 0.9919], ["Hf", 0.754, 0.7677, 0.539], ["O", 0.1366, 0.7109, 0.0006], ["O", 0.1781, 0.1526, 0.9685], ["O", 0.6046, 0.2702, 0.0107], ["O", 0.8723, 0.8553, 0.4241], ["O", 0.2742, 0.1985, 0.6252], ["O", 0.198, 0.9824, 0.7651], ["O", 0.9564, 0.6094, 0.8865], ["O", 0.3778, 0.4785, 0.4442], ["O", 0.7642, 0.2866, 0.2409], ["O", 0.4468, 0.51, 0.9827], ["O", 0.7138, 0.56, 0.9216], ["Hf", 0.6818, 0.8891, 0.0727], ["Hf", 0.3635, 0.9574, 0.1794], ["Hf", 0.1142, 0.2779, 0.5846], ["O", 0.9333, 0.2823, 0.5048], ["O", 0.6258, 0.8978, 0.4591], ["O", 0.629, 0.6746, 0.083], ["O", 0.7742, 0.9203, 0.6372], ["O", 0.2837, 0.3247, 0.1117], ["O", 0.0986, 0.2297, 0.7649], ["B", 0.6681, 0.3795, 0.6762], ["Hf", 0.9305, 0.3012, 0.318], ["Hf", 0.4483, 0.8091, 0.448], ["Hf", 0.1705, 0.8676, 0.9134], ["O", 0.9914, 0.8499, 0.8418], ["O", 0.6205, 0.0427, 0.9869], ["O", 0.4974, 0.8673, 0.8678], ["O", 0.9474, 0.0994, 0.3268], ["O", 0.7793, 0.4205, 0.713], ["O", 0.1881, 0.5903, 0.35], ["O", 0.4814, 0.1373, 0.5226], ["O", 0.0491, 0.9104, 0.0513], ["O", 0.9076, 0.6994, 0.639], ["O", 0.8917, 0.0957, 0.8442], ["Hf", 0.2624, 0.4194, 0.289], ["B", 0.0155, 0.7487, 0.6167], ["B", 0.5817, 0.6646, 0.6739], ["Hf", 0.3196, 0.1145, 0.4551], ["O", 0.6985, 0.6842, 0.7035], ["O", 0.1174, 0.6909, 0.5963], ["O", 0.9815, 0.6258, 0.1207], ["O", 0.4963, 0.8594, 0.0866], ["O", 0.6219, 0.2819, 0.7357], ["O", 0.4029, 0.961, 0.3581], ["O", 0.7808, 0.6265, 0.4338], ["B", 0.6614, 0.3507, 0.2672], ["B", 0.6433, 0.9607, 0.3449], ["O", 0.4189, 0.4885, 0.2103], ["O", 0.4174, 0.8933, 0.6073], ["B", 0.8758, 0.1845, 0.5538], ["Hf", 0.5449, 0.5248, 0.4376], ["Hf", 0.2681, 0.1527, 0.8082], ["Hf", 0.4567, 0.6547, 0.1477], ["O", 0.3918, 0.7235, 0.9823], ["O", 0.1708, 0.3939, 0.4602], ["O", 0.76, 0.1761, 0.5627], ["O", 0.6569, 0.4478, 0.3331]]}, "run_times": ["r²SCAN and HSE06 on the channel in our DFT code, 2 runs (3 to 12 atoms): 24 to 45 s each on 16 vCPUs (AMD EPYC, Intel Xeon).", "melt, quench and vibrations of the glass with PET-MAD, 6 runs (114 atoms): 2,538 to 2,713 s each on 4 vCPUs (AMD EPYC).", "r²SCAN relaxation of the glass in our DFT code, 6 runs (114 atoms): 170 to 969 s each on 16 vCPUs (AMD EPYC, Intel Xeon).", "levels of the glass in our DFT code, once with HSE06 and twice with dielectric-dependent PBE0, 6 runs (114 atoms): 505 to 909 s each on 16 vCPUs (AMD EPYC, Intel Xeon).", "melt and quench of the film with PET-MAD, 16 runs (143 atoms): 2,099 to 2,759 s each on 4 vCPUs (AMD EPYC).", "relaxation of the sheet on the film with PET-MAD and D3, 16 runs (179 atoms): 391 to 828 s each on 4 vCPUs (AMD EPYC, Intel Xeon).", "r²SCAN+rVV10 relaxation of the stack in our DFT code, 16 runs (179 atoms): 109 to 521 s each on 16 vCPUs (AMD EPYC, Intel Xeon)."]}